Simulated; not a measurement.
{"formula": "Sc2FeAl4Si2", "space_group": "I4/mmm", "property": "relaxed structure and formation energy", "method": {"name": "r²SCAN", "program": "dft", "known_error": "On magnetic metals in our tests, it missed measured formation enthalpies by 0.08 eV per atom and volumes by 2% on average. Its competing phases and elements may have used any of our builds. Put on one zero, their energies agreed within 0.13 meV per atom in nine of ten, but about one magnetic run in fifty ended in another state."}, "notes": ["A learned potential took the relaxation's first steps, and DFT finished it. No distortion of lower symmetry was looked for, except any that an order of spins or orbitals brings, so the crystal may be unstable against one.", "The hull is built from a list of measured and predicted phases of these elements, in the same method. Most of those were relaxed by a learned potential and then loosely by DFT, which in a few left the potential's cell as it was.", "In our tests the cohesive energies of 22 transition metals missed by 0.4 eV per atom on average, and a compound carries its elements' errors in proportion.", "The states at the Fermi level are averaged over about 0.1 eV.", "The formation energy is relative to hcp Sc (ferromagnetic in r²SCAN, unlike the real metal; the moments lower that metal by about 40 meV per Sc atom), ferromagnetic bcc Fe, fcc Al and diamond Si.", "Our list of phases has no other structure of this formula, so none was compared.", "r²SCAN puts the magnetic metals Cr, Fe and Co too low in energy beside many of their compounds, so one that has been made can seem unstable, most of all where that element is among its competing phases. In our tests, the formation energies of CoSb, Co₂P, Zr₂Co, HfCo₂, FeGe, FeSi and Cr₃Si lay about 0.1 to 0.2 eV per atom above measured ones, but those of Pt's alloys with Cr or Fe (CrPt₃, FePt, FePt₃ and Fe₃Pt) lay about as far below.", "r²SCAN can give a metal moments that are too large, or that the real one lacks, and can choose the wrong order."], "values": {"formation_energy_eV_per_atom": -0.481, "energy_above_hull_meV_per_atom": 31, "cohesive_energy_eV_per_atom": 4.53, "band_gap_eV": 0.0, "states_at_fermi_level_per_eV_per_atom": 0.39, "unenhanced_sommerfeld_coefficient_mJ_per_K2_per_mol_of_atoms": 0.92, "density_g_per_cm3": 3.44, "volume_Å3_per_atom": 16.6, "magnetic_order": "antiferromagnetic", "kind_of_order_is_decided_in_this_method": true, "net_moment_μB_per_formula_unit": 0.0, "dimensions_of_bonding": 3, "is_polar": false, "nearest_neighbours_Å": {"Fe–Al": 2.39, "Al–Si": 2.71, "Sc–Si": 2.75}, "neighbours": {"Sc": "5 Si (1 at 2.75 and 4 at 2.84 Å) and 4 Al at 2.95 Å", "Fe": "8 Al at 2.39 Å [cube]", "Al": "2 Fe at 2.39 Å (113° apart), 5 Al (1 at 2.64 and 4 at 2.82 Å), 2 Si at 2.71 Å and 2 Sc at 2.95 Å", "Si": "4 Al at 2.71 Å and 5 Sc (1 at 2.75 and 4 at 2.84 Å)"}, "shortest_distances_of_other_pairs_Å": {"Sc–Fe": 3.5, "Sc–Sc": 3.7, "Fe–Fe": 3.99, "Si–Si": 3.99}, "lowest_mixture_of_other_formulas": [{"formula": "Sc2AlSi2", "space_group": "P4/mbm", "share_of_atoms": 0.493, "formation_energy_eV_per_atom": -0.739, "structure_is_from": "the Materials Project"}, {"formula": "Fe3Al9Si", "space_group": "P6_3/mmc", "share_of_atoms": 0.326, "formation_energy_eV_per_atom": -0.227, "structure_is_by_analogy": true}, {"formula": "ScFe4Al8", "space_group": "I4/mmm", "share_of_atoms": 0.117, "formation_energy_eV_per_atom": -0.369, "structure_is_from": "the Materials Project"}, {"formula": "ScAl3", "space_group": "Pm-3m", "share_of_atoms": 0.065, "formation_energy_eV_per_atom": -0.481, "structure_is_from": "the Materials Project"}], "energy_above_that_mixture_meV_per_atom": 31}, "structure": {"cell": {"a": 3.986, "c": 18.806}, "sites": [["Sc", "4e", 0, 0, 0.1861], ["Fe", "2a", 0, 0, 0], ["Al", "8g", 0, 0.5, 0.0703], ["Si", "4e", 0, 0, 0.3322]], "relaxed_in": "r²SCAN", "before_relaxation": {"source": "a calculated one, made by putting other elements into a structure from the Materials Project or the Crystallography Open Database and relaxing it with the learned potential PET-OMat", "space_group": "I4/mmm", "cell": {"a": 3.992, "c": 18.947}, "sites": [["Sc", "4e", 0, 0, 0.1852], ["Fe", "2a", 0, 0, 0], ["Al", "8g", 0, 0.5, 0.0698], ["Si", "4e", 0, 0, 0.3316]]}}, "run_times": {"relaxation_and_ground_state": ["r²SCAN single point, 14 runs: from 6 s (9 atoms, 64 k-points, spin-polarised) to 46 s (18 atoms, 196 k-points, spin-polarised, light settings) on 4 vCPUs, summing to 4.2 min.", "r²SCAN single point, 3 runs (18 atoms, spin-polarised, light settings): from 8 s to 12 s (both of those: 128 k-points) on 16 vCPUs (AMD EPYC), summing to 29 s.", "r²SCAN single point, 2 runs (18 atoms, 336 k-points, spin-polarised): 3 s each on one H100 GPU.", "r²SCAN relaxation, 4 runs (9 atoms, spin-polarised): from 20 s (256 k-points, 5 steps) to 35 s (243 k-points, 8 steps) on 4 vCPUs, summing to 1.7 min.", "r²SCAN relaxation, 2 runs (18 atoms, 128 k-points, spin-polarised): 14 s (7 steps) and 16 s (5 steps) on 16 vCPUs (AMD EPYC).", "r²SCAN single point with band energies (18 atoms, 336 k-points, bands at 148 k-points, spin-polarised): 4 s on one H100 GPU.", "Together these used 39 vCPU-minutes and 10 s of an H100."]}}